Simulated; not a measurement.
{"formula": "VRu", "space_group": "Pm-3m", "property": "phonon-limited electrical resistivity", "method": {"name": "An attempt at harmonic phonons and their coupling to the electrons by linear response in r²SCAN, without spin–orbit coupling", "program": "dft", "known_error": "In our tests, several metals that have been made had an imaginary phonon in PBEsol, and of the 48 that didn't, three had one in r²SCAN."}, "notes": ["The run wasn't on the structure given, but on the one to which it relaxes again in r²SCAN without moments.", "The remaining notes are on the crystal's structure and ground state.", "A real form can lie above another if it is made at high pressure or temperature. DFT can also misrank two forms, as r²SCAN puts rutile above anatase, and hcp Co above bcc.", "r²SCAN can give a metal moments that are too large, or that the real one lacks, and can choose the wrong order."], "structure": {"cell": {"a": 2.996}, "sites": [["V", "1a", 0, 0, 0], ["Ru", "1b", 0.5, 0.5, 0.5]], "relaxed_in": "r²SCAN", "starting_structure": "a measured one from the Crystallography Open Database"}, "values": {"resistivity_300K_microohm_cm": null}, "ground_state": {"method": "r²SCAN", "program": "dft", "energy_above_hull_meV_per_atom": 17, "magnetic_order": "ferromagnetic"}, "notes_on_the_results": {"notes": ["No value is given. The ground state has moments, which a run in PBEsol didn't keep, and this calculation is of the crystal without them.", "In r²SCAN it has an imaginary harmonic phonon, of 8.1i meV at q = (0.4, 0.2, 0.2) in the reciprocal axes of the cell that is given. The crystal may distort, or be held by its atoms' own motion, or the functional may be wrong. In that phonon, V has 57% of the atoms' mean square displacement and Ru 43%. Of the mean square motion between V and its nearest neighbours (Ru), 16% is along the bonds and the rest across them. There were 2 runs, in which the phonons' mesh, the k-points and the Fermi surface's mesh stood for supercells of the following widths. At 13, 38 and 101 Å, some phonons came out imaginary between the calculated wavevectors. At 15, 45 and 113 Å, a calculated phonon was imaginary, at 8.1i meV.", "The remaining notes are on the crystal's structure and ground state.", "The crystal's relaxation began in space group P4/mmm with 2 atoms in the primitive cell, and ended within 0.03 Å of the higher symmetry of space group Pm-3m.", "Another structure of this formula, one from OQMD in space group Pmma, lies 6 meV per atom below the crystal."]}, "run_times": {"this_property": ["r²SCAN single point (2 atoms, 500 k-points): 6 s on 4 vCPUs (Intel Xeon).", "r²SCAN relaxation, 2 runs (2 atoms): 12 s (3,456 k-points, 5 steps) and 17 s (8,788 k-points, 4 steps) on 4 vCPUs (Intel Xeon).", "r²SCAN DFPT electron–phonon coupling with its ground state, Boltzmann resistivity and Eliashberg equations, completed despite an imaginary phonon (2 atoms, 1,458 k-points, 54-point q-mesh, 27,648-point fine k- and q-mesh): 3.0 min on 16 vCPUs (AMD EPYC).", "r²SCAN DFPT electron–phonon coupling with its ground state, Boltzmann resistivity and Eliashberg equations, stopped early after an imaginary phonon (2 atoms, 15×15×15 k-mesh, 5×5×5 q-mesh): 65 s on 16 vCPUs (AMD EPYC).", "Together these used 67 vCPU-minutes."]}}